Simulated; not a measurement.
{"formula": "Lu2Cr2C3", "space_group": "C2/m", "property": "magnetic ground state among collinear orders", "method": {"name": "r²SCAN", "program": "dft", "known_error": "On metals of V to Ni other than oxides and halides in our tests, it told rightly whether a magnet has a net moment or is an antiferromagnet in 82 of 96, made strong magnets' net moments 14% too large on average, and gave moments to 13 of 22 that have no magnetic order. Its competing phases and elements may have used one too. Put on one zero, their energies agreed within 0.13 meV per atom in nine of ten, but about one magnetic run in fifty ended in another state."}, "notes": ["The moments are spins alone, and a site's is that within a sphere whose radius is about 0.4 of its atom's shortest bond.", "A label such as C1 counts that element's sites, in the structure's order.", "r²SCAN can give a metal moments that are too large, or that the real one lacks, and can choose the wrong order."], "caution": "Some of these results are doubtful; see the notes after them.", "structure": {"cell": {"a": 10.391, "b": 3.307, "c": 5.404, "beta": 106.65}, "sites": [["Lu", "4i", 0.3912, 0, 0.6838], ["Cr", "4i", 0.1543, 0, 0.8827], ["C", "2a", 0, 0, 0], ["C", "4i", 0.2815, 0, 0.2364]], "relaxed_in": "r²SCAN", "starting_structure": "a calculated one from the Materials Project"}, "values": {"magnetic_order": "antiferromagnetic", "kind_of_order_is_decided_in_this_method": true, "net_moment_μB_per_formula_unit": 0.0, "site_moments_μB": {"Cr": [0.73, -0.73], "C1": [0.08, -0.08], "C2": [0.03, -0.03]}, "list_of_orders": [{"order": "the ground state's order (spins opposed in all of the Cr–Cr pairs at 2.61 Å, none at 3.77 Å and none at 4.46 Å)", "energy_meV_per_magnetic_atom": -3.6}, {"order": "spins opposed in all of the Cr–Cr pairs at 2.61 Å, none at 3.77 Å and all at 4.46 Å", "energy_meV_per_magnetic_atom": -1.9}, {"order": "parallel spins (0.5 μB on Cr)", "energy_meV_per_magnetic_atom": 0}, {"order": "spins opposed in half of the Cr–Cr pairs at 2.61 Å, half at 3.77 Å and none at 4.46 Å (0.2 to 0.7 μB on Cr)", "energy_meV_per_magnetic_atom": 5.9}]}, "ground_state": {"method": "r²SCAN", "program": "dft", "energy_above_hull_meV_per_atom": 0}, "notes_on_the_results": {"notes": ["By their coarse meshes of k-points, the list's energies can be several meV off.", "Spins are opposed in all of the Cr–Cr pairs at 2.62 Å and in none at 3.31 Å. The spins form alternating (101) layers, 2.1 Å apart.", "This is the lowest state found from 19 collinear starts. The list's distances and energies, per Cr, are from rougher runs with fewer k-points, on the structure relaxed from parallel spins. With the two compared states relaxed and with the full k-points, this state lies 5.5 meV per Cr below parallel spins. The list leaves out further states, from +8.0 up."]}}